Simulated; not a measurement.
{"series": "O between two crystals of ZrSi2(001)", "what_changes": "its amount", "about": "These values are gathered from the members' own records, and the series may have further members that aren't given here. A pair of members is compared in the methods that have both. The methods disagree on it if two put it in opposite orders, each by more than any stated margin, and it's otherwise too close to tell if one is within that margin. Signs are counted likewise. A percentage is null where the mean size is within the margin. Agreement between methods doesn't show that they're right.", "quantities": [{"quantity": "the specific resistance at 300 K, in fΩ m²", "methods_and_checks": ["Landauer transmission at zero bias between perfect leads, by plane-wave DFT, with every method on one structure. The value is 1/G − (1/G₁ + 1/G₂)/2, where G₁ and G₂ are the ballistic conductances of the two leads alone. A join with foreign atoms is in the lowest form that was found with the conductors' faces free to rearrange, and not as a process would leave it. Leads of one conductor are aligned or twinned, so their clean join has no ordinary grain boundary and little or no resistance, whereas two conductors' has its own. Its values can differ twofold between nearly tied forms, or between repeats. This method missed its lab check. On sharp joins of 27 pairs of elemental metals, the main method differed from the resistances measured in cold, mostly sputtered multilayers by a factor of 1.8 on average, with 16 too high, and several off by over threefold. A magnet counted by a quarter of the sum of its two spins' resistances. Without the 4 pairs that mix most in those samples the mean factor was 1.6. Where two pairs' measurements differ by over 75%, it ordered them rightly 83% of the time. Through a layer of h-BN it was many orders of magnitude under the one measurement, whose transferred sheet may not have been in clean contact. We found no usable measurement for a conducting liner, a residue or a compound's join."], "members": [{"member": "about 3 O atoms per nm²", "note": "It has 2.4 per nm². From the bottom up, the repeat's layers of atoms around the O are 6 Si + 3 Zr / 6 Si + 3 Zr / 6 Si + 3 Zr + 1 O / 1 O / 6 Si + 3 Zr / 6 Si + 3 Zr, with 1.8, 1.9, 0.8, 1.1 and 1.8 Å between their mean heights. The plane there that the fewest bonds between the leads' atoms cross has 86% as many as in the lower crystal, counting a bond as fading from 2.8 to 3.13 Å. In r²SCAN, PBEsol and LAK: a crystal's potential in the slab strays from its bulk's by over 0.15 eV somewhere, so the slab may be too short. Other forms, in r²SCAN: 1.06 (0.01 J/m² higher) and 1.02 (0.03 J/m² higher).", "r²SCAN": 1.05, "PBEsol": 1.07, "LAK": 1.04}, {"member": "about 7.5 O atoms per nm²", "note": "It has 7.3 per nm². From the bottom up, the repeat's layers of atoms around the O are 6 Si + 3 Zr / 6 Si + 3 Zr / 7 Si + 4 O + 4 Zr (over 1.8 Å) / 2 O + 1 Si / 6 Si + 3 Zr / 6 Si + 3 Zr, with 1.9, 2.3, 1.7, 1.0 and 1.8 Å between their mean heights. The plane there that the fewest bonds between the leads' atoms cross has 21% as many as in the lower crystal, counting a bond as fading from 2.8 to 3.13 Å. In r²SCAN, PBEsol and LAK: a crystal's potential in the slab strays from its bulk's by over 0.15 eV somewhere, so the slab may be too short. Other forms, in r²SCAN: 6.22 (0.00 J/m² higher) and 7.28 (0.05 J/m² higher).", "r²SCAN": 6.09, "PBEsol": 5.7, "LAK": 6.35}], "agreement": {"margin": 0.02, "all methods": {"on_each_member's_sign": {"agree": 2, "disagree": 0}, "on_each_pair's_order": {"agree": 1, "disagree": 0}}, "PBEsol against r²SCAN": {"on_each_member's_sign": {"agree": 2, "disagree": 0}, "on_each_pair's_order": {"agree": 1, "disagree": 0}, "mean_difference": -0.185, "mean_absolute_difference_as_percent_of_the_mean_size": 5.7, "mean_absolute_difference_in_changes_between_members_as_percent_of_their_mean_size": 8.1}, "LAK against r²SCAN": {"on_each_member's_sign": {"agree": 2, "disagree": 0}, "on_each_pair's_order": {"agree": 1, "disagree": 0}, "mean_difference": 0.125, "mean_absolute_difference_as_percent_of_the_mean_size": 3.8, "mean_absolute_difference_in_changes_between_members_as_percent_of_their_mean_size": 5.4}}}, {"quantity": "the least work of separation that was found, with the foreign atoms free to take either face, in J/m²", "methods_and_checks": ["Plane-wave DFT, at 0 K, with the other methods as single points. A join with foreign atoms is in the lowest form that was found with the conductors' faces free to rearrange, and not as a process would leave it. Leads of one conductor are aligned or twinned, so their clean join has no ordinary grain boundary and little or no resistance, whereas two conductors' has its own. Its values can differ twofold between nearly tied forms, or between repeats. The work of separation is the least that was found for a cut at the join, with the foreign atoms free to take any place on either face, so a fast crack may need more. The leads' atoms only relax after each such move, though that can rebuild a face. None comes from or goes to the bulk on parting, so the faces keep any vacancies of the join. Works of adhesion missed our lab check, on 12 similar pairs, nearly all with Cu. Clean cells at 0 K differed from the measurements, most of which were made hot, by 99% of their size on average (10 too high)."], "members": [{"member": "about 3 O atoms per nm²", "note": "It has 2.4 per nm². From the bottom up, the repeat's layers of atoms around the O are 6 Si + 3 Zr / 6 Si + 3 Zr / 6 Si + 3 Zr + 1 O / 1 O / 6 Si + 3 Zr / 6 Si + 3 Zr, with 1.8, 1.9, 0.8, 1.1 and 1.8 Å between their mean heights. The plane there that the fewest bonds between the leads' atoms cross has 86% as many as in the lower crystal, counting a bond as fading from 2.8 to 3.13 Å.", "r²SCAN": 2.34, "PBEsol": 2.59, "RPBE": 1.85}, {"member": "about 7.5 O atoms per nm²", "note": "It has 7.3 per nm². From the bottom up, the repeat's layers of atoms around the O are 6 Si + 3 Zr / 6 Si + 3 Zr / 7 Si + 4 O + 4 Zr (over 1.8 Å) / 2 O + 1 Si / 6 Si + 3 Zr / 6 Si + 3 Zr, with 1.9, 2.3, 1.7, 1.0 and 1.8 Å between their mean heights. The plane there that the fewest bonds between the leads' atoms cross has 21% as many as in the lower crystal, counting a bond as fading from 2.8 to 3.13 Å. On parting, 2 Si + 1 Zr of the leads moved by over 1 Å (up to 1.4), and the work includes whatever that rebuilding gains.", "r²SCAN": 1.38, "PBEsol": 1.53, "RPBE": 0.79}], "agreement": {"margin": 0.05, "all methods": {"on_each_member's_sign": {"agree": 2, "disagree": 0}, "on_each_pair's_order": {"agree": 1, "disagree": 0}}, "PBEsol against r²SCAN": {"on_each_member's_sign": {"agree": 2, "disagree": 0}, "on_each_pair's_order": {"agree": 1, "disagree": 0}, "mean_difference": 0.2, "mean_absolute_difference_as_percent_of_the_mean_size": 10.8, "mean_absolute_difference_in_changes_between_members_as_percent_of_their_mean_size": 10.4}, "RPBE against r²SCAN": {"on_each_member's_sign": {"agree": 2, "disagree": 0}, "on_each_pair's_order": {"agree": 1, "disagree": 0}, "mean_difference": -0.54, "mean_absolute_difference_as_percent_of_the_mean_size": 29.0, "mean_absolute_difference_in_changes_between_members_as_percent_of_their_mean_size": 10.4}}}]}